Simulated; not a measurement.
{"formula": "WO2(SeO3)", "space_group": "Cc", "property": "Seebeck coefficient against doping and temperature", "of": {"carriers": "electrons"}, "method": {"name": "Boltzmann equation at a constant relaxation time, on HSE06's bands with spin–orbit coupling, as our own script fitted them to its levels and r²SCAN's", "program": "The DFT code and BoltzTraP2 26.3.1", "known_error": "In our only tests with gaps over 1 eV in r²SCAN, on three oxides and TiCoSb, whose gaps reach 2.2 eV, it fell short of all 14 measured coefficients, typically by a third."}, "notes": ["BoltzTraP2 interpolated the bands from 427 k-points that symmetry leaves distinct, and misses further points near the edges by about 1 meV.", "Each mass is that of one parabolic band with as many electrons and the same conductivity or Seebeck coefficient.", "While one sign of carrier conducts, the coefficient depends on how the relaxation time changes with energy, and not on its length. The second set of values has scattering in proportion to the density of states, which in doped crystals missed measurements by more, nearly always falling short, and sometimes had the wrong sign.", "Doping only moves the Fermi level in the static crystal's bands, which is crude at 10²¹ per cm³. Phonon drag and polarons are left out, and whether the crystal can be so doped or so heated isn't calculated.", "The remaining notes are on the crystal's structure and ground state.", "The gap in r²SCAN is typically 20 to 30% too narrow, by our tests."], "caution": "Some of these results are doubtful; see the notes after them.", "structure": {"cell": {"a": 8.623, "b": 6.612, "c": 7.29, "beta": 110}, "sites": [["W", "4a", 0, 0.0064, 0], ["Se", "4a", 0.0294, 0.4428, 0.2886], ["O", "4a", 0.0097, 0.2861, 0.087], ["O", "4a", 0.2076, 0.0254, 0.577], ["O", "4a", 0.229, 0.4341, 0.4119], ["O", "4a", 0.4479, 0.2241, 0.9196], ["O", "4a", 0.4664, 0.4268, 0.2411]], "relaxed_in": "r²SCAN", "starting_structure": "a calculated one from the Alexandria database"}, "values": {"net_doping_per_cm3": [1e+18, 1e+19, 1e+20, 1e+21], "seebeck_coefficient_microvolt_per_K": {"300 K": [-758, -559, -361, -160], "600 K": [-796, -597, -398, -195], "900 K": [-812, -614, -415, -212]}, "seebeck_coefficient_with_scattering_by_density_of_states_microvolt_per_K": {"300 K": [-752, -555, -362, -192], "600 K": [-831, -633, -435, -234], "900 K": [-849, -650, -451, -248]}, "seebeck_coefficient_by_axis_microvolt_per_K": {"best conducting": {"300 K": [-763, -564, -366, -162], "600 K": [-797, -599, -400, -196], "900 K": [-813, -614, -415, -211]}, "second": {"300 K": [-702, -504, -307, -122], "600 K": [-776, -578, -380, -188], "900 K": [-814, -616, -418, -222]}, "third": {"300 K": [-678, -480, -284, -96], "600 K": [-735, -536, -338, -139], "900 K": [-763, -564, -366, -166]}}, "conductivity_over_relaxation_time_1e18_per_ohm_m_s": {"300 K": [0.011, 0.11, 1.1, 11], "600 K": [0.011, 0.11, 1.1, 11], "900 K": [0.011, 0.11, 1.1, 11]}, "conductivity_over_relaxation_time_by_axis_1e18_per_ohm_m_s": {"best conducting": {"300 K": [0.03, 0.3, 3.0, 31], "600 K": [0.031, 0.31, 3.1, 31], "900 K": [0.031, 0.31, 3.1, 31]}, "second": {"300 K": [0.0023, 0.023, 0.22, 1.7], "600 K": [0.0017, 0.017, 0.17, 1.5], "900 K": [0.0016, 0.016, 0.16, 1.6]}, "third": {"300 K": [0.00037, 0.0037, 0.035, 0.24], "600 K": [0.00021, 0.0021, 0.021, 0.17], "900 K": [0.00016, 0.0016, 0.016, 0.14]}}, "fermi_level_above_the_conduction_band_bottom_eV": {"300 K": [-0.16, -0.1, -0.04, 0.03], "600 K": [-0.37, -0.25, -0.13, 0.01], "900 K": [-0.58, -0.4, -0.22, -0.03]}, "conductivity_mass_in_electron_masses": {"300 K": [2.6, 2.6, 2.6, 2.6], "600 K": [2.6, 2.6, 2.6, 2.6], "900 K": [2.6, 2.6, 2.6, 2.6]}, "seebeck_mass_in_electron_masses": {"300 K": [7.7, 7.7, 7.7, 6.7], "600 K": [5.2, 5.2, 5.1, 4.6], "900 K": [3.9, 3.9, 3.9, 3.5]}, "highest_power_factor_over_relaxation_time_1e10_W_per_m_K2_s": {"300 K": 28, "600 K": 41, "900 K": 49}, "doping_at_that_power_factor_per_cm3": {"300 K": 8e+20, "600 K": 1e+21, "900 K": 1e+21}, "seebeck_coefficient_at_that_power_factor_microvolt_per_K": {"300 K": -177, "600 K": -195, "900 K": -212}, "gap_of_these_bands_eV": 3.65}, "ground_state": {"method": "r²SCAN", "program": "dft", "energy_above_hull_meV_per_atom": 45, "magnetic_order": "none"}, "notes_on_the_results": {"notes": ["The bands are r²SCAN's, corrected by a fit to HSE06's own levels at 39 k-points. Near the edges the fit misses a point that is left out of it by about 2 meV, on average.", "The bands have a gap of 3.65 eV, against a gap of 2.75 eV in r²SCAN with spin–orbit coupling.", "Within 0.3 eV of their bottom, the conduction bands have minima at the zone-boundary point k = (1, 0, 0) (one valley) and at the zone-boundary point k = (0.5, 0.5, 0) (one valley, in one spin–orbit branch, 0.03 eV higher). Here k is in the reciprocal axes of the conventional cell. Valleys with a barrier of under 15 meV between them count as one. Where the coupling parts the spins, a valley that is named for a point may lie beside it.", "The values without an axis are for grains of all orientations side by side. In so low a symmetry the axes are the conductivity's principal ones, which are found anew at each doping and temperature. It can conduct under 5% as well along the second and along the third as it does at best, so the coefficient there is of little use.", "The highest power factor is sought among the dopings of 10¹⁷ to 10²¹ per cm³ that give the coefficient the carriers' own sign, and leave the Fermi level within 0.5 eV of the gap. At 600 and 900 K it is still rising at one of those limits."]}, "run_times": {"this_property": ["r²SCAN+SOC single point with band energies, 7 runs (14 atoms, 48 k-points): from 22 s to 84 s (both of those: bands at 96 k-points) on 16 vCPUs, summing to 5.8 min.", "Gaussian-process model of a hybrid's correction to the bands, 3 runs: 2 to 3 s each on 4 vCPUs (AMD EPYC), summing to 7 s.", "HSE06+SOC single point with band energies, 2 runs (14 atoms, 18 k-points, light settings): 66 s (bands at 13 k-points) and 5.3 min (bands at 18 k-points) on 16 vCPUs.", "BoltzTraP2, band interpolation and Boltzmann transport (14 atoms, 20 bands, 427 irreducible k-points): 5 s on 4 vCPUs (AMD EPYC).", "BoltzTraP2, band interpolation and search for valleys (14 atoms, 20 bands, 427 irreducible k-points): 3 s on 4 vCPUs (AMD EPYC).", "Together these used 3.3 vCPU-hours."]}}